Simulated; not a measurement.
{"formula": "KCo2Cr3S8", "space_group": "C2/m", "property": "magnetic ground state among collinear orders", "method": {"name": "r²SCAN", "program": "dft", "known_error": "On insulators without a U in our tests, it told rightly whether a magnet has a net moment or is an antiferromagnet in 124 of 135, missed measured ordered moments by 0.4 μB on average, and gave an order to 9 of 22 that really have none. Its competing phases and elements may have used any of our builds. Put on one zero, their energies agreed within 0.13 meV per atom in nine of ten, but about one magnetic run in fifty ended in another state."}, "notes": ["The moments are spins alone, and a site's is that within a sphere whose radius is about 0.4 of its atom's shortest bond.", "A label such as Cr1 counts that element's sites, in the structure's order."], "caution": "Some of these results are doubtful; see the notes after them.", "structure": {"cell": {"a": 17.839, "b": 3.385, "c": 8.34, "beta": 105.09}, "sites": [["K", "2a", 0, 0, 0], ["Co", "4i", 0.2057, 0, 0.8321], ["Cr", "2d", 0, 0.5, 0.5], ["Cr", "4i", 0.1579, 0, 0.4761], ["S", "4i", 0.0785, 0, 0.6625], ["S", "4i", 0.2608, 0, 0.3357], ["S", "4i", 0.32, 0, 0.0145], ["S", "4i", 0.4158, 0, 0.6836]], "relaxed_in": "r²SCAN", "starting_structure": "a calculated one, made by putting other elements into a structure from the Materials Project or the Crystallography Open Database and relaxing it with the learned potential PET-OMat"}, "values": {"magnetic_order": "antiferromagnetic", "kind_of_order_is_decided_in_this_method": true, "net_moment_μB_per_formula_unit": 0.0, "site_moments_μB": {"Co": [0.05, -0.05], "Cr1": [2.63, -2.63], "Cr2": [2.59, -2.59]}, "list_of_orders": [{"order": "the ground state's order (spins opposed in half of the Cr1–Cr2 pairs at 3.38 Å, all of the Cr1–Cr1 pairs at 3.42 Å, half of the Cr2–Cr2 pairs at 3.62 Å, none at 5.84 Å and half of the Cr1–Cr2 pairs at 6.08 Å)", "energy_meV_per_magnetic_atom": -7.5}, {"order": "spins opposed in half of the Cr1–Cr2 pairs at 3.38 Å, all of the Cr1–Cr1 pairs at 3.42 Å, half of the Cr2–Cr2 pairs at 3.62 Å, all at 5.84 Å and none of the Cr1–Cr2 pairs at 6.08 Å", "energy_meV_per_magnetic_atom": -4.5}, {"order": "spins opposed in half of the Cr1–Cr2 pairs at 3.38 Å, none of the Cr1–Cr1 pairs at 3.42 Å, all of the Cr2–Cr2 pairs at 3.62 Å, all at 5.84 Å and half of the Cr1–Cr2 pairs at 6.08 Å", "energy_meV_per_magnetic_atom": -3.4}, {"order": "parallel spins", "energy_meV_per_magnetic_atom": 0}, {"order": "spins opposed in all of the Cr1–Cr2 pairs at 3.38 Å, none of the Cr1–Cr1 pairs at 3.42 Å, none of the Cr2–Cr2 pairs at 3.62 Å, none at 5.84 Å and all of the Cr1–Cr2 pairs at 6.08 Å", "energy_meV_per_magnetic_atom": 3.0}]}, "ground_state": {"method": "r²SCAN", "program": "dft", "energy_above_hull_meV_per_atom": 26}, "notes_on_the_results": {"notes": ["By their coarse meshes of k-points, the list's energies can be several meV off.", "Spins are opposed in half of the Cr1–Cr2 pairs at 3.34 Å and in all of the Cr1–Cr1 pairs at 3.39 Å. The spins form (110) layers 1.1 Å apart, three up and three down.", "This is the lowest state found from 18 collinear starts. The list's distances and energies, per Cr, are from rougher runs with fewer k-points, on the structure relaxed from parallel spins. With the two compared states relaxed and with the full k-points, this state lies 20 meV per Cr below parallel spins. The list leaves out further states, from −2.0 up.", "In its magnetic order, a distortion shifts atoms by up to 0.05 Å, which is averaged out in the structure that is given.", "Without a U, the gap in r²SCAN of a compound with moments on an open d shell can be several times too narrow."]}}